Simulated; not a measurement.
{"formula": "Ba2Cu2Sn", "space_group": "C2/c", "property": "optical response and colour of a metal", "method": {"name": "r²SCAN", "program": "dft", "known_error": "In our tests on 21 metals, its reflectance near 633 nm missed the measured one by 4 percentage points in the median, but by 19 to 28 in copper, TiN and AuAl₂, and in an earlier test by 38 in VN."}, "notes": ["The spectrum is that of independent particles, without local fields or spin–orbit coupling. The free electrons' damping isn't calculated, but taken as 0.1 eV. The transitions between bands are smeared by 0.1 eV, and their lifetimes, which would smooth peaks and dips, are left out.", "A reflectance is a flat surface's at normal incidence, and the colour is that of its mirror reflection in daylight. They and ε are means over polarisations. The film is free-standing and has that mean ε, and the sunlight is AM1.5G. The sphere is far smaller than the wavelength, and a value for a range is a mean over photon energy. The dip is the lowest clear local minimum from 390 to 750 nm, and its place is only rough.", "r²SCAN puts the filled d bands of Cu too high, so any transitions from them begin too low, in a true metal by some tenths of an eV."], "caution": "The crystal's structure or ground state is in some doubt; see the notes after the results.", "values": {"unscreened_plasma_energy_of_free_electrons_eV": null, "polarisation_of_plasmon_and_onset": "none, as they are those of the mean ε", "lowest_plasmon_eV": null, "interband_onset_eV": null, "reflectance_percent": {"450 nm": 42, "550 nm": 49, "633 nm": 56, "650 nm": 57}, "permittivity_at_633_nm": {"ε1": -3.0, "ε2": 16}, "dip_in_reflectance": {"wavelength_nm": 410, "reflectance_percent": 40}, "interband_ε2": {"0.5 eV": 32, "0.75 eV": 47, "1 eV": 33, "1.25 eV": 30, "1.5 eV": 27, "2 eV": 16, "3 eV": 9.2, "5 eV": 5.3}, "plasmonic_quality_−ε1/ε2_at_633_nm": 0.18, "colour_CIELAB": {"L*": 76, "a*": 3, "b*": 8, "C*": 9}, "sunlight_absorbed_by_an_opaque_piece_percent": 46, "daylight_through_a_10_nm_film_percent": 33, "width_of_hyperbolic_range_eV": 0.0, "absorption_of_a_small_sphere_in_water_um2_per_um3": {"400 to 700 nm": 22, "700 to 1350 nm": 4.8}, "mean_interband_ε2_from_800_to_2500_nm": 35}, "structure": {"cell": {"a": 10.571, "b": 6.198, "c": 8.84, "beta": 105.59}, "sites": [["Ba", "8f", 0.1462, 0.1468, 0.1469], ["Cu", "8f", 0.1469, 0.3611, 0.4897], ["Sn", "4e", 0, 0.6363, 0.25]], "relaxed_in": "r²SCAN", "starting_structure": "a guess, made by putting other elements into a known structure and scaling its cell"}, "ground_state": {"method": "r²SCAN", "program": "dft", "energy_above_hull_meV_per_atom": 169, "magnetic_order": "none"}, "notes_on_the_results": {"notes": ["In this method it is a semimetal, whose few free carriers depend on how the Fermi level is smeared. Their plasma energy comes out about 1.0 eV (1.3 at 30° from c, 0.8 along b and 0.7 at 45° from a), which is too rough to count as a value, and the plasmon gets none either.", "Up to 8 eV, the mean ε₂ of the transitions between bands has a local peak of 48 at 0.7 eV. It is already over 1 at 0.3 eV, the lowest energy that is looked at, so no onset is given.", "At 633 nm, by axis, ε is −8.7 + 13i at 17° from c, −0.49 + 20i at 33° from a and 0.20 + 17i along b. Depending on the polarisation, the reflectance runs from 50 to 63%, a contrast of 12 points by the unrounded values.", "The absorption of a small sphere of it in water has no strong, clear peak between 0.5 and 5 eV, but rises to 98 μm² per μm³ by 5 eV. The sphere's plasmon needs ε₁ near −3.5 and a small ε₂.", "From 2.28 eV to 3.94 eV, ε₁ is negative for one polarisation and positive for another, and that is the widest of several such stretches. But to count as hyperbolic it has to be larger in size than ε₂ in both, and no such range is 0.05 eV wide. Within that stretch it comes nearest at 2.91 eV, where ε is −2.1 + 8.8i at 6° from a and 2.0 + 8.7i along b.", "The remaining notes are on the crystal's structure and ground state.", "The ground state's bands, in r²SCAN, touch or overlap only slightly, and that functional can close a real gap."]}, "run_times": {"this_property": ["r²SCAN single point with independent-particle optics (10 atoms, 240 k-points, 170 bands, k·p interpolation between the k-points): 76 s on 16 vCPUs (AMD EPYC)."]}}